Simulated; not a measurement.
{"formula": "SmCoC2", "space_group": "Amm2", "property": "plasma frequency and Fermi velocity", "method": {"name": "r²SCAN", "program": "Our DFT code and BoltzTraP2 26.3.1", "known_error": "In our tests on 28 metals, its plasma frequencies missed the measured ones by 13% in the median and were mostly too high, most of all in the magnets Fe and FeSn, at 1.7 and 2.6 times the measured."}, "notes": ["BoltzTraP2 interpolated the bands from 640 irreducible k-points. The sums over the Fermi surface are at 300 K, without spin–orbit coupling. The plasma frequency is Drude's, unscreened. All electrons are taken to have one mean free path λ, which isn't calculated. Correlations that make electrons heavier are left out.", "The remaining notes are on the crystal's structure and ground state.", "A real form can lie above another if it is made at high pressure or temperature. DFT can also misrank two forms, as r²SCAN puts rutile above anatase, and hcp Co above bcc.", "Sm is calculated as trivalent, with its 4f electrons held in the core, so their moment and levels are left out. Its PAW file is pslibrary's, regenerated with an added f projector that was set by agreement with VASP.", "r²SCAN puts the magnetic metals Cr, Fe and Co too low in energy beside many of their compounds, so one that has been made can seem unstable, most of all where that element is among its competing phases."], "structure": {"cell": {"a": 3.715, "b": 4.489, "c": 6.015}, "sites": [["Sm", "2a", 0, 0, 0], ["Co", "2b", 0.5, 0, 0.386], ["C", "4e", 0.5, 0.1531, 0.6932]], "relaxed_in": "r²SCAN", "starting_structure": "a calculated one from the Materials Project"}, "values": {"plasma_frequency_eV": 2.05, "rms_fermi_velocity_1e5_m_per_s": 2.51, "resistivity_times_mean_free_path_1e-16_ohm_m2": 30.9, "lowest_plasma_frequency_eV": 1.99, "highest_plasma_frequency_eV": 2.15, "resistivity_times_mean_free_path_along_best_axis_1e-16_ohm_m2": 25.8, "resistivity_times_mean_free_path_along_worst_axis_1e-16_ohm_m2": 36.7}, "ground_state": {"method": "r²SCAN", "program": "our DFT code", "energy_above_hull_meV_per_atom": 16, "magnetic_order_without_4f_moments": "none"}, "notes_on_the_results": {"notes": ["The plasma frequency is 2.15 eV along a, 2.01 along b and 1.99 along c, with a root mean square of 2.05. On their own k-mesh, these sums have 0.32 states per eV and atom at the Fermi level.", "The resistivity times λ is 25.8 × 10⁻¹⁶ Ω m² along a, 32.3 along b and 36.7 along c, with a harmonic mean of 30.9.", "The remaining notes are on the crystal's structure and ground state.", "The crystal lies 16 meV per atom above another structure of this formula, one from the Materials Project in space group Cc."]}, "run_times": {"this_property": ["Our DFT code, r²SCAN single point with band energies, 3 runs (4 atoms, 972 k-points): from 15 s (bands at 240 k-points) to 23 s (bands at 640 k-points) on 4 vCPUs (AMD EPYC), summing to 53 s.", "BoltzTraP2, band interpolation and Boltzmann transport, 2 runs (4 atoms, 2 bands): 4 s (240 irreducible k-points) and 4 s (640 irreducible k-points) on 4 vCPUs (AMD EPYC).", "Together these used 4.1 vCPU-minutes."]}}